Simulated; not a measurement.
{"material": "amorphous Ho₁O₀.₉₁N₀.₃₉ on Si", "family": "amorphous insulators on silicon, germanium and other cubic channels", "design": {"channel": "Si", "host": "Ho", "guest": null, "share": 0.4, "nitrogen": 0.3}, "what": "one periodic stack of amorphous Ho₁O₀.₉₁N₀.₃₉ and Si(001), with two interfaces", "formula": "Ho49N23O55Si88", "method": "A stack is periodic, with two abrupt interfaces on Si(001), and has no native oxide, interlayer, hydrogen or fixed charge. The insulator has just enough extra anions to take the electrons of the faces' cut bonds. The insulator was melted and quenched between the faces by the learned potential PET-MAD, with every mass set to 25 u, under restraints that keep the channel whole, its back bonds free of anions, the anions apart and the film unpolarised. Then r²SCAN relaxed it for up to about eight steps at one k-point, with the channel's inner planes held, and lined up the two sides by the potentials at their atoms. The insulator's edges are medians over 6 cells of the glass alone, which PET-MAD quenched and r²SCAN relaxed. They are from PBE0 with 1/ε∞ of exact exchange, in one snapshot of PET-MAD's zero-point and 300 K vibrations. The channel's edges are HSE06's at r²SCAN's lattice, with the valence edge raised as spin–orbit coupling raises r²SCAN's. The code is our DFT code, but for the channel's lattice and spin–orbit shift and the glass's ε∞, which are VASP's.", "check_against_measurements": {"summary": "This method failed its check, against internal photoemission from one group on 12 channels and photoemission from seven groups on silicon. Between channels, a change in the insulator's conduction edge over the channel's valence edge was 0.68 eV off (root mean square), where 0.5 was allowed and predicting no change gives 0.70. A change of insulator was 0.69 eV off for electrons, against 0.64, and 0.87 for holes, against 0.92. Without silica, both were about twice as far off as predicting no change. Against internal photoemission, the conduction edges of insulators other than silica lay 0.5 eV too low on silicon, on average, and 0.5 eV too high on germanium. Barriers for holes were 0.7 eV too high on average, and Al₂O₃'s and HfO₂'s on silicon 0.9 to 2.3 eV too high. Nine of the alloy channels weren't compared, SiGe among them. The channel's gap, which the barrier for electrons subtracts, is unchecked, as are the density, the permittivity and the bonds.", "properties": {}}, "known_limit": "Where our DFT code holds a lanthanide's 4f shell in the core, it uses pslibrary's PAW files with an added f projector. That projector was set by agreement with VASP, so a repeat in VASP isn't wholly independent.", "caveats": ["The potential feels no long-range field, and it sets where the ions near the interface end up, and so the interface's dipole. Melting eight pairs again in r²SCAN moved their mean barriers by up to 0.7 eV, and the standard errors leave that out.", "A stack has a gap if r²SCAN gives it over 0.3 eV at its one k-point. The others are averaged in, and the mean is unsound if they are the majority.", "The learned potential treated Ho as Y. DFT has Ho with its 4f shell in the core, so the edges leave out any 4f levels.", "By our own rule, a cell is partly crystallised if its cations' strongest Bragg peak is over half a perfect crystal's. Glassy ones have 0.15 to 0.4 of it, and some lie between.", "The hybrid's gaps of these glasses can miss those of real films by about 2 eV either way. Silica's is 9.9 eV against a measured 8.9 (Afanas'ev and Stesmans, 2000)."], "this_stack": {"electron_barrier_ev": 1.188, "hole_barrier_ev": 1.126, "r2scan_gap_at_one_k_point_ev": 0.438}, "mean_of_all_stacks": {"electron_barrier_ev": 0.949, "hole_barrier_ev": 1.363, "percent_with_a_gap": 80.0}, "partly_crystallised": false, "strongest_bragg_peak_of_the_cations": 0.297, "mean_atom_of_the_channel_faces": {"bonds_to_insulator_anions": 1.875, "bonds_to_insulator_cations": 0.0, "bonds_along_the_face": 0.125, "share_with_under_four_bonds": 0.0}, "largest_force_left_ev_angstrom": 0.11, "quench_ps": 13.8, "structure_from_learned_potential": {"lattice_angstrom": [[10.88, 0.0, 0.0], [0.0, 10.88, 0.0], [0.0, 0.0, 32.374]], "sites_fractional": [["Si", 0.0126, 0.0307, 0.4206], ["Si", 0.2418, 0.2297, 0.4175], ["Si", 0.9846, 0.4781, 0.4282], ["Si", 0.3009, 0.8106, 0.4215], ["Si", 0.4664, 0.9666, 0.4199], ["Si", 0.7696, 0.2818, 0.4222], ["Si", 0.5079, 0.5371, 0.424], ["Si", 0.7274, 0.7247, 0.4237], ["Si", 0.1246, 0.3795, 0.3808], ["Si", 0.3802, 0.1197, 0.376], ["Si", 0.1244, 0.8775, 0.3824], ["Si", 0.3726, 0.641, 0.3793], ["Si", 0.619, 0.3853, 0.3812], ["Si", 0.8689, 0.1338, 0.3785], ["Si", 0.6243, 0.8716, 0.3798], ["Si", 0.874, 0.6163, 0.3812], ["Si", 0.0027, 0.2528, 0.3367], ["Si", 0.2462, 0.9984, 0.3361], ["Si", 0.999, 0.7477, 0.3394], ["Si", 0.2506, 0.5044, 0.3383], ["Si", 0.5033, 0.2534, 0.337], ["Si", 0.7486, 0.9995, 0.3375], ["Si", 0.5024, 0.752, 0.3355], ["Si", 0.7484, 0.5006, 0.3369], ["Si", 0.125, 0.125, 0.2941], ["Si", 0.375, 0.375, 0.2941], ["Si", 0.125, 0.625, 0.2941], ["Si", 0.375, 0.875, 0.2941], ["Si", 0.625, 0.125, 0.2941], ["Si", 0.875, 0.375, 0.2941], ["Si", 0.625, 0.625, 0.2941], ["Si", 0.875, 0.875, 0.2941], ["Si", 0.0, 0.0, 0.252], ["Si", 0.25, 0.25, 0.252], ["Si", 0.0, 0.5, 0.252], ["Si", 0.25, 0.75, 0.252], ["Si", 0.5, 0.0, 0.252], ["Si", 0.75, 0.25, 0.252], ["Si", 0.5, 0.5, 0.252], ["Si", 0.75, 0.75, 0.252], ["Si", 0.125, 0.375, 0.21], ["Si", 0.375, 0.125, 0.21], ["Si", 0.125, 0.875, 0.21], ["Si", 0.375, 0.625, 0.21], ["Si", 0.625, 0.375, 0.21], ["Si", 0.875, 0.125, 0.21], ["Si", 0.625, 0.875, 0.21], ["Si", 0.875, 0.625, 0.21], ["Si", 0.0, 0.25, 0.168], ["Si", 0.25, 0.0, 0.168], ["Si", 0.0, 0.75, 0.168], ["Si", 0.25, 0.5, 0.168], ["Si", 0.5, 0.25, 0.168], ["Si", 0.75, 0.0, 0.168], ["Si", 0.5, 0.75, 0.168], ["Si", 0.75, 0.5, 0.168], ["Si", 0.125, 0.125, 0.126], ["Si", 0.375, 0.375, 0.126], ["Si", 0.125, 0.625, 0.126], ["Si", 0.375, 0.875, 0.126], ["Si", 0.625, 0.125, 0.126], ["Si", 0.875, 0.375, 0.126], ["Si", 0.625, 0.625, 0.126], ["Si", 0.875, 0.875, 0.126], ["Si", 0.9939, 0.0057, 0.0845], ["Si", 0.2542, 0.2478, 0.0847], ["Si", 0.0013, 0.4981, 0.0827], ["Si", 0.2517, 0.7503, 0.0835], ["Si", 0.5024, 0.9992, 0.0826], ["Si", 0.7517, 0.2488, 0.0819], ["Si", 0.4972, 0.505, 0.0833], ["Si", 0.7549, 0.7448, 0.0826], ["Si", 0.1325, 0.3726, 0.0433], ["Si", 0.3823, 0.1313, 0.0408], ["Si", 0.1248, 0.8841, 0.0462], ["Si", 0.3735, 0.6292, 0.0384], ["Si", 0.6251, 0.3808, 0.0425], ["Si", 0.8769, 0.1246, 0.037], ["Si", 0.6312, 0.8713, 0.041], ["Si", 0.8819, 0.6215, 0.037], ["Si", 0.0369, 0.2352, 0.9972], ["Si", 0.2264, 0.0253, 0.0034], ["Si", 0.9918, 0.7846, 0.0012], ["Si", 0.2673, 0.4788, 0.9979], ["Si", 0.4875, 0.2842, 0.9969], ["Si", 0.7746, 0.9611, 0.9947], ["Si", 0.5264, 0.732, 0.9971], ["Si", 0.7241, 0.5162, 0.9958], ["Ho", 0.7885, 0.963, 0.5021], ["O", 0.7934, 0.5256, 0.531], ["Ho", 0.6193, 0.8314, 0.891], ["N", 0.4479, 0.2665, 0.7726], ["O", 0.7821, 0.137, 0.5431], ["O", 0.0831, 0.0176, 0.6065], ["Ho", 0.496, 0.2173, 0.4839], ["Ho", 0.6131, 0.1073, 0.5812], ["N", 0.1269, 0.7578, 0.7127], ["N", 0.5583, 0.2224, 0.9555], ["O", 0.9692, 0.3201, 0.9619], ["N", 0.6835, 0.4729, 0.6649], ["O", 0.9845, 0.6658, 0.8016], ["O", 0.9074, 0.5776, 0.7162], ["O", 0.6503, 0.6323, 0.8787], ["Ho", 0.4739, 0.5899, 0.8393], ["Ho", 0.6873, 0.4654, 0.594], ["O", 0.43, 0.9243, 0.6025], ["Ho", 0.9209, 0.6596, 0.5062], ["O", 0.9869, 0.6258, 0.8898], ["N", 0.1659, 0.2268, 0.7466], ["Ho", 0.1801, 0.2786, 0.6719], ["O", 0.4133, 0.7366, 0.6759], ["O", 0.0135, 0.0494, 0.8898], ["O", 0.4856, 0.7941, 0.9523], ["N", 0.4964, 0.3966, 0.8648], ["N", 0.5881, 0.3673, 0.5351], ["Ho", 0.8046, 0.3222, 0.5143], ["Ho", 0.4971, 0.3859, 0.6689], ["Ho", 0.6886, 0.4201, 0.8816], ["O", 0.0646, 0.4487, 0.6444], ["Ho", 0.6462, 0.2115, 0.7575], ["O", 0.764, 0.4517, 0.9516], ["N", 0.0591, 0.5599, 0.464], ["Ho", 0.466, 0.1943, 0.841], ["Ho", 0.4241, 0.9059, 0.5227], ["O", 0.7727, 0.2361, 0.891], ["O", 0.1286, 0.1299, 0.4289], ["Ho", 0.2403, 0.5912, 0.4977], ["O", 0.4605, 0.494, 0.6139], ["N", 0.5982, 0.0439, 0.7183], ["O", 0.2874, 0.7849, 0.471], ["Ho", 0.3144, 0.723, 0.7337], ["Ho", 0.4485, 0.6985, 0.6075], ["O", 0.7871, 0.4783, 0.8252], ["N", 0.1125, 0.4189, 0.8109], ["O", 0.6283, 0.6273, 0.9843], ["O", 0.0905, 0.6385, 0.5467], ["N", 0.3884, 0.8938, 0.7626], ["O", 0.697, 0.219, 0.4619], ["N", 0.3796, 0.3837, 0.9811], ["O", 0.3193, 0.5982, 0.7912], ["N", 0.8984, 0.8441, 0.5441], ["Ho", 0.2883, 0.3976, 0.7634], ["O", 0.2553, 0.2422, 0.8845], ["O", 0.5168, 0.7983, 0.8345], ["O", 0.2903, 0.085, 0.8196], ["O", 0.6972, 0.0082, 0.9531], ["Ho", 0.093, 0.8423, 0.5661], ["N", 0.8873, 0.8715, 0.9758], ["O", 0.2566, 0.4366, 0.5396], ["Ho", 0.3363, 0.0982, 0.7476], ["Ho", 0.3406, 0.4037, 0.912], ["Ho", 0.1469, 0.5959, 0.8364], ["Ho", 0.7601, 0.9645, 0.6862], ["Ho", 0.9542, 0.7725, 0.746], ["O", 0.4334, 0.4921, 0.4658], ["O", 0.0208, 0.2509, 0.5394], ["Ho", 0.9745, 0.1527, 0.7377], ["O", 0.1567, 0.781, 0.6255], ["Ho", 0.0019, 0.528, 0.9492], ["N", 0.2031, 0.5281, 0.9525], ["O", 0.9864, 0.2021, 0.6667], ["N", 0.1347, 0.1277, 0.978], ["N", 0.809, 0.8641, 0.8682], ["O", 0.64, 0.8288, 0.6551], ["N", 0.8785, 0.371, 0.4455], ["O", 0.4144, 0.6953, 0.5382], ["O", 0.9506, 0.962, 0.7137], ["O", 0.0743, 0.737, 0.9612], ["O", 0.291, 0.2421, 0.4655], ["Ho", 0.1285, 0.2177, 0.8239], ["O", 0.6295, 0.9268, 0.5461], ["Ho", 0.9226, 0.4528, 0.7764], ["Ho", 0.8238, 0.0792, 0.8507], ["O", 0.2896, 0.95, 0.9635], ["Ho", 0.5779, 0.5769, 0.513], ["Ho", 0.925, 0.1471, 0.5982], ["O", 0.7445, 0.8024, 0.7394], ["Ho", 0.119, 0.9354, 0.6706], ["N", 0.2857, 0.0623, 0.6739], ["Ho", 0.0924, 0.415, 0.5747], ["Ho", 0.1964, 0.07, 0.9118], ["Ho", 0.1347, 0.1332, 0.5011], ["Ho", 0.2873, 0.0743, 0.5997], ["O", 0.1946, 0.8527, 0.8855], ["O", 0.6346, 0.6598, 0.5818], ["N", 0.6204, 0.6283, 0.4447], ["N", 0.6387, 0.0875, 0.8137], ["Ho", 0.4622, 0.933, 0.6732], ["O", 0.2265, 0.2707, 0.6043], ["O", 0.3207, 0.6101, 0.8814], ["Ho", 0.7652, 0.2256, 0.9551], ["N", 0.8354, 0.3029, 0.7375], ["Ho", 0.4907, 0.0308, 0.9548], ["Ho", 0.3406, 0.9, 0.8345], ["Ho", 0.8348, 0.6654, 0.8477], ["Ho", 0.2706, 0.7323, 0.9356], ["Ho", 0.5978, 0.9119, 0.7761], ["O", 0.8004, 0.7883, 0.4627], ["O", 0.5112, 0.2383, 0.6236], ["Ho", 0.8725, 0.3812, 0.6731], ["O", 0.446, 0.0025, 0.89], ["N", 0.4995, 0.0116, 0.4685], ["Ho", 0.7278, 0.6625, 0.6864], ["O", 0.9751, 0.0212, 0.4697], ["O", 0.2239, 0.9842, 0.5358], ["O", 0.8747, 0.7365, 0.6462], ["O", 0.9572, 0.1358, 0.8055], ["O", 0.4301, 0.1422, 0.5452], ["Ho", 0.7527, 0.8229, 0.5935], ["Ho", 0.0535, 0.6448, 0.6601], ["Ho", 0.4051, 0.3451, 0.5719], ["O", 0.8512, 0.3431, 0.6005], ["O", 0.7689, 0.0304, 0.6216], ["O", 0.3136, 0.4209, 0.6977], ["Ho", 0.9773, 0.8608, 0.9084]]}, "structure_after_r2scan": {"lattice_angstrom": [[10.88, 0.0, 0.0], [0.0, 10.88, 0.0], [0.0, 0.0, 32.374]], "sites_fractional": [["Si", 0.0112, 0.0305, 0.422], ["Si", 0.2422, 0.2262, 0.419], ["Si", 0.9859, 0.4721, 0.4308], ["Si", 0.3017, 0.8076, 0.4227], ["Si", 0.4661, 0.9633, 0.4223], ["Si", 0.7668, 0.2791, 0.4228], ["Si", 0.5076, 0.536, 0.4254], ["Si", 0.73, 0.7214, 0.4259], ["Si", 0.1264, 0.3776, 0.3801], ["Si", 0.3825, 0.1181, 0.3762], ["Si", 0.1249, 0.8772, 0.3841], ["Si", 0.3728, 0.6399, 0.3803], ["Si", 0.617, 0.3841, 0.3824], ["Si", 0.8679, 0.1323, 0.3795], ["Si", 0.6265, 0.8708, 0.3801], ["Si", 0.8757, 0.6178, 0.3804], ["Si", 0.0012, 0.2513, 0.3374], ["Si", 0.2456, 0.9978, 0.3369], ["Si", 0.0012, 0.7494, 0.3394], ["Si", 0.2517, 0.5049, 0.3384], ["Si", 0.5035, 0.2536, 0.3372], ["Si", 0.7494, 0.9991, 0.3377], ["Si", 0.5025, 0.751, 0.3363], ["Si", 0.7474, 0.4996, 0.3378], ["Si", 0.125, 0.125, 0.2941], ["Si", 0.375, 0.375, 0.2941], ["Si", 0.125, 0.625, 0.2941], ["Si", 0.375, 0.875, 0.2941], ["Si", 0.625, 0.125, 0.2941], ["Si", 0.875, 0.375, 0.2941], ["Si", 0.625, 0.625, 0.2941], ["Si", 0.875, 0.875, 0.2941], ["Si", 0.0, 0.0, 0.252], ["Si", 0.25, 0.25, 0.252], ["Si", 0.0, 0.5, 0.252], ["Si", 0.25, 0.75, 0.252], ["Si", 0.5, 0.0, 0.252], ["Si", 0.75, 0.25, 0.252], ["Si", 0.5, 0.5, 0.252], ["Si", 0.75, 0.75, 0.252], ["Si", 0.125, 0.375, 0.21], ["Si", 0.375, 0.125, 0.21], ["Si", 0.125, 0.875, 0.21], ["Si", 0.375, 0.625, 0.21], ["Si", 0.625, 0.375, 0.21], ["Si", 0.875, 0.125, 0.21], ["Si", 0.625, 0.875, 0.21], ["Si", 0.875, 0.625, 0.21], ["Si", 0.0, 0.25, 0.168], ["Si", 0.25, 0.0, 0.168], ["Si", 0.0, 0.75, 0.168], ["Si", 0.25, 0.5, 0.168], ["Si", 0.5, 0.25, 0.168], ["Si", 0.75, 0.0, 0.168], ["Si", 0.5, 0.75, 0.168], ["Si", 0.75, 0.5, 0.168], ["Si", 0.125, 0.125, 0.126], ["Si", 0.375, 0.375, 0.126], ["Si", 0.125, 0.625, 0.126], ["Si", 0.375, 0.875, 0.126], ["Si", 0.625, 0.125, 0.126], ["Si", 0.875, 0.375, 0.126], ["Si", 0.625, 0.625, 0.126], ["Si", 0.875, 0.875, 0.126], ["Si", 0.9949, 0.0047, 0.0842], ["Si", 0.2532, 0.2488, 0.0844], ["Si", 0.0003, 0.4983, 0.0826], ["Si", 0.2515, 0.75, 0.0834], ["Si", 0.5014, 0.9996, 0.0825], ["Si", 0.7506, 0.2491, 0.0819], ["Si", 0.497, 0.5042, 0.083], ["Si", 0.7532, 0.7447, 0.0822], ["Si", 0.1303, 0.3734, 0.0426], ["Si", 0.3813, 0.1315, 0.0406], ["Si", 0.1245, 0.8812, 0.0451], ["Si", 0.3705, 0.6262, 0.0379], ["Si", 0.6212, 0.3768, 0.0416], ["Si", 0.8738, 0.1232, 0.0372], ["Si", 0.6274, 0.8704, 0.0402], ["Si", 0.8787, 0.6194, 0.0365], ["Si", 0.0299, 0.235, 0.9981], ["Si", 0.226, 0.0263, 0.0035], ["Si", 0.9885, 0.7809, 0.001], ["Si", 0.2654, 0.4767, 0.9963], ["Si", 0.4834, 0.2814, 0.995], ["Si", 0.7728, 0.9614, 0.9951], ["Si", 0.5226, 0.7288, 0.9966], ["Si", 0.7202, 0.5131, 0.9951], ["Ho", 0.7887, 0.9569, 0.5049], ["O", 0.8018, 0.5175, 0.5318], ["Ho", 0.6117, 0.8221, 0.8895], ["N", 0.4452, 0.2586, 0.7706], ["O", 0.7744, 0.131, 0.5449], ["O", 0.0795, 0.0178, 0.6066], ["Ho", 0.4967, 0.2133, 0.4858], ["Ho", 0.6069, 0.0947, 0.583], ["N", 0.1177, 0.7549, 0.7134], ["N", 0.5539, 0.218, 0.954], ["O", 0.9639, 0.3169, 0.9616], ["N", 0.6807, 0.4654, 0.6652], ["O", 0.9743, 0.6577, 0.8005], ["O", 0.8997, 0.571, 0.7161], ["O", 0.6427, 0.626, 0.8775], ["Ho", 0.4632, 0.5869, 0.8383], ["Ho", 0.6869, 0.4543, 0.5948], ["O", 0.433, 0.9329, 0.6031], ["Ho", 0.9252, 0.6556, 0.5078], ["O", 0.9842, 0.6209, 0.8886], ["N", 0.1609, 0.2193, 0.7477], ["Ho", 0.1745, 0.2696, 0.6733], ["O", 0.3985, 0.7357, 0.6758], ["O", 0.9937, 0.047, 0.8938], ["O", 0.478, 0.7877, 0.9515], ["N", 0.4866, 0.3929, 0.863], ["N", 0.5885, 0.3676, 0.5348], ["Ho", 0.7999, 0.3163, 0.5158], ["Ho", 0.4932, 0.3824, 0.6678], ["Ho", 0.6784, 0.4191, 0.8812], ["O", 0.059, 0.4433, 0.6456], ["Ho", 0.6399, 0.1997, 0.7543], ["O", 0.7582, 0.448, 0.9508], ["N", 0.0619, 0.5541, 0.4653], ["Ho", 0.4694, 0.1911, 0.8379], ["Ho", 0.4227, 0.9018, 0.5252], ["O", 0.761, 0.2324, 0.8886], ["O", 0.1272, 0.1301, 0.4299], ["Ho", 0.2425, 0.5899, 0.5003], ["O", 0.4605, 0.4922, 0.6138], ["N", 0.5927, 0.0306, 0.717], ["O", 0.2914, 0.7794, 0.4722], ["Ho", 0.3049, 0.7227, 0.7342], ["Ho", 0.4644, 0.6953, 0.6094], ["O", 0.782, 0.4734, 0.8259], ["N", 0.1046, 0.4143, 0.8098], ["O", 0.6252, 0.6251, 0.9833], ["O", 0.0969, 0.6505, 0.5442], ["N", 0.3793, 0.8903, 0.7638], ["O", 0.6949, 0.2187, 0.463], ["N", 0.3761, 0.3808, 0.9789], ["O", 0.3144, 0.5887, 0.7889], ["N", 0.8969, 0.8396, 0.5458], ["Ho", 0.2857, 0.3899, 0.7622], ["O", 0.2348, 0.241, 0.8857], ["O", 0.5113, 0.7923, 0.8333], ["O", 0.2931, 0.0868, 0.8202], ["O", 0.6975, 0.0113, 0.9537], ["Ho", 0.0913, 0.8437, 0.5661], ["N", 0.8834, 0.8691, 0.9763], ["O", 0.2536, 0.4344, 0.542], ["Ho", 0.3293, 0.0918, 0.7476], ["Ho", 0.3302, 0.3989, 0.9101], ["Ho", 0.1406, 0.5912, 0.8333], ["Ho", 0.7524, 0.9449, 0.6859], ["Ho", 0.9431, 0.7638, 0.7454], ["O", 0.4329, 0.4968, 0.4679], ["O", 0.0208, 0.24, 0.5418], ["Ho", 0.9671, 0.1461, 0.7391], ["O", 0.135, 0.7813, 0.6263], ["Ho", 0.0016, 0.5248, 0.9473], ["N", 0.2003, 0.5275, 0.9511], ["O", 0.9828, 0.1941, 0.6675], ["N", 0.1293, 0.1275, 0.98], ["N", 0.8014, 0.8581, 0.868], ["O", 0.6257, 0.8106, 0.6527], ["N", 0.877, 0.3688, 0.4453], ["O", 0.422, 0.6949, 0.541], ["O", 0.938, 0.9566, 0.7149], ["O", 0.0679, 0.7328, 0.9601], ["O", 0.2929, 0.2388, 0.4666], ["Ho", 0.1263, 0.2147, 0.8229], ["O", 0.6292, 0.9161, 0.5474], ["Ho", 0.9137, 0.4467, 0.7771], ["Ho", 0.8166, 0.0745, 0.8502], ["O", 0.2898, 0.9578, 0.9623], ["Ho", 0.5806, 0.574, 0.5145], ["Ho", 0.9167, 0.1394, 0.5997], ["O", 0.7322, 0.7914, 0.7392], ["Ho", 0.1052, 0.9326, 0.6707], ["N", 0.276, 0.0558, 0.6737], ["Ho", 0.0941, 0.3982, 0.5777], ["Ho", 0.1763, 0.0727, 0.9141], ["Ho", 0.1345, 0.1289, 0.5021], ["Ho", 0.2801, 0.0723, 0.6008], ["O", 0.1889, 0.86, 0.8867], ["O", 0.6434, 0.6491, 0.5818], ["N", 0.624, 0.6245, 0.445], ["N", 0.6357, 0.0823, 0.8103], ["Ho", 0.4522, 0.9282, 0.673], ["O", 0.2298, 0.2686, 0.6063], ["O", 0.3108, 0.6114, 0.879], ["Ho", 0.7604, 0.222, 0.9523], ["N", 0.8308, 0.2959, 0.7378], ["Ho", 0.4901, 0.0266, 0.952], ["Ho", 0.3388, 0.903, 0.837], ["Ho", 0.8312, 0.6594, 0.8481], ["Ho", 0.2634, 0.7309, 0.934], ["Ho", 0.5893, 0.9046, 0.7754], ["O", 0.8039, 0.7844, 0.4643], ["O", 0.5177, 0.2414, 0.6226], ["Ho", 0.8686, 0.3751, 0.6745], ["O", 0.459, 0.9924, 0.8874], ["N", 0.497, 0.0086, 0.4707], ["Ho", 0.7208, 0.6535, 0.6872], ["O", 0.9741, 0.0216, 0.4714], ["O", 0.2251, 0.9824, 0.5369], ["O", 0.8669, 0.7427, 0.6518], ["O", 0.9566, 0.1275, 0.8067], ["O", 0.4308, 0.1425, 0.5463], ["Ho", 0.7534, 0.8162, 0.5946], ["Ho", 0.0454, 0.6417, 0.6615], ["Ho", 0.4066, 0.3425, 0.5719], ["O", 0.8478, 0.333, 0.6016], ["O", 0.7635, 0.0183, 0.6226], ["O", 0.3101, 0.4078, 0.6973], ["Ho", 0.967, 0.8579, 0.909]]}, "definitions": "The barrier for holes is the channel's valence edge less the insulator's, and that for electrons is the insulator's conduction edge less the channel's. By our own rule, the glass's valence edge passes over one filled level for every 20 anions, which in oxides usually puts it 0.2 to 0.7 eV under the highest, and with nitrogen can put it further. Its conduction edge passes over up to as many empty levels that are spread over fewer than ten atoms.", "run_times": ["r²SCAN and HSE06 on the channel's crystal in our DFT code (8 atoms): 26 s on 16 vCPUs (Intel Xeon).", "melt, quench and vibrations of the glass with PET-MAD, 6 runs (99 atoms): 2,277 to 2,701 s each on 4 vCPUs (AMD EPYC).", "r²SCAN relaxation of the glass in our DFT code, 6 runs (99 atoms): 150 to 256 s each on 16 vCPUs (AMD EPYC, Intel Xeon).", "levels of the glass in our DFT code, once with HSE06 and twice with dielectric-dependent PBE0, 6 runs (99 atoms): 302 to 2,046 s each on 16 vCPUs (AMD EPYC, Intel Xeon).", "melt and quench of the insulator on the channel with PET-MAD, 10 runs (215 atoms): 451 to 3,011 s each on 16 vCPUs (AMD EPYC, Intel Xeon).", "r²SCAN relaxation of the stack in our DFT code, 10 runs (215 atoms): 160 to 277 s each on 16 vCPUs (AMD EPYC, Intel Xeon)."]}